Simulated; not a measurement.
{"formula": "RbSrGeCl5", "space_group": "C2/c", "property": "spin–orbit splittings at the band edges", "method": {"name": "r²SCAN with spin–orbit coupling", "program": "dft", "known_error": "In our tests on 11 semiconductors with no atom heavier than tellurium, r²SCAN's split-off energies were typically 5% under the measured ones (in Carrier and Wei, arXiv:cond-mat/0403409), while its gaps are usually too narrow, and its spin splittings have had only one test against measurement (Sakano et al., arXiv:1205.3005)."}, "notes": ["The bands, and so the gap, were made self-consistent with spin–orbit coupling, with no atom moved.", "The crystal has an inversion, which with time reversal keeps every level twofold, so no band's spins are split.", "Coordinates of k are in the reciprocal axes of the conventional cell.", "The remaining notes are on the crystal's structure and ground state.", "The gap of a halide in r²SCAN+rVV10 is typically 25 to 35% too narrow, by our tests."], "values": {"r²SCAN_gap_without_the_coupling_eV": 4.23, "r²SCAN_gap_with_the_coupling_eV": 4.22, "valence_top_at": "near k = (0.33, 0.33, −0.58)", "conduction_bottom_at": "zone-boundary point k = (0.5, 0.5, −0.5)", "valence_spin_splitting_meV": 0, "valence_spin_splitting_coefficient_α_eV_Å": 0, "conduction_spin_splitting_meV": 0, "conduction_spin_splitting_coefficient_α_eV_Å": 0}, "structure": {"cell": {"a": 10.2, "b": 11.213, "c": 9.824, "beta": 113.34}, "sites": [["Rb", "4e", 0, 0.0861, 0.25], ["Sr", "4c", 0.25, 0.25, 0], ["Ge", "4e", 0, 0.4906, 0.25], ["Cl", "4e", 0, 0.8004, 0.25], ["Cl", "8f", 0.0214, 0.3436, 0.0854], ["Cl", "8f", 0.2191, 0.0107, 0.0922]], "relaxed_in": "r²SCAN+rVV10", "starting_structure": "a calculated one from the Alexandria database"}, "ground_state": {"method": "r²SCAN+rVV10", "program": "dft", "energy_above_hull_meV_per_atom": 107, "magnetic_order": "none"}, "notes_on_the_results": {"notes": ["Without the coupling, neither edge is a threefold level that lies clear of the other bands, so no split-off energy is given."]}, "run_times": {"this_property": ["r²SCAN single point (16 atoms, 18 k-points): 18 s on 4 vCPUs (Intel Xeon).", "r²SCAN single point (16 atoms, 96 k-points): 13 s on 16 vCPUs (Intel Xeon).", "r²SCAN single point with band energies, 3 runs (16 atoms, 18 k-points): from 8 s (bands at 34 k-points) to 25 s (bands at 56 k-points) on 16 vCPUs, summing to 51 s.", "r²SCAN+SOC single point with band energies (16 atoms, 18 k-points, with a search for the band edges over many further k-points): 18 s on 16 vCPUs (Intel Xeon).", "Together these used 23 vCPU-minutes."]}}